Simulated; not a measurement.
{"formula": "CsLi2Br2Cl", "space_group": "Cmcm", "property": "relaxed structure and formation energy", "method": {"name": "r²SCAN+rVV10", "program": "dft"}, "notes": ["A learned potential took the relaxation's first steps, and DFT finished it. No distortion of lower symmetry was looked for, except any that an order of spins or orbitals brings, so the crystal may be unstable against one.", "The hull is built from a list of measured and predicted phases of these elements, in the same method. Most of those were relaxed by a learned potential and then loosely by DFT, which in a few left the potential's cell as it was.", "The formation energy is relative to bcc Cs, bcc Li, solid Br₂ and Cl₂ molecules.", "Our list of phases has no other structure of this formula, so none was compared.", "The gap of a halide in r²SCAN+rVV10 is typically 25 to 35% too narrow, by our tests."], "values": {"formation_energy_eV_per_atom": -1.953, "energy_above_hull_meV_per_atom": 21, "cohesive_energy_eV_per_atom": 3.34, "band_gap_eV": 5.45, "gap_is_direct": false, "least_direct_gap_eV": 5.49, "density_g_per_cm3": 3.33, "volume_Å3_per_atom": 28.46, "magnetic_order": "none", "dimensions_of_bonding": 3, "is_polar": false, "nearest_neighbours_Å": {"Li–Cl": 2.38, "Li–Br": 2.45, "Cs–Br": 3.7}, "neighbours": {"Cs": "8 Br (4 at 3.70, 2 at 3.73 and 2 at 3.98 Å) and 2 Cl at 4.01 Å", "Li": "2 Cl at 2.38 Å and 2 Br at 2.45 Å [LiCl₂Br₂ tetrahedron, angles 101 to 118°]", "Br": "2 Li at 2.45 Å (75° apart) and 4 Cs (2 at 3.70, 1 at 3.73 and 1 at 3.98 Å)", "Cl": "4 Li at 2.38 Å and 2 Cs at 4.01 Å"}, "shortest_distances_of_other_pairs_Å": {"Li–Li": 2.98}, "lowest_mixture_of_other_formulas": [{"formula": "Cs3Li2Br5", "space_group": "Imm2", "share_of_atoms": 0.556, "formation_energy_eV_per_atom": -1.931, "structure_is_from": "the Materials Project"}, {"formula": "LiCl", "space_group": "Fm-3m", "share_of_atoms": 0.333, "formation_energy_eV_per_atom": -2.126, "structure_is_from": "the Materials Project"}, {"formula": "LiBr", "space_group": "Fm-3m", "share_of_atoms": 0.111, "formation_energy_eV_per_atom": -1.736, "structure_is_from": "the Materials Project"}], "energy_above_that_mixture_meV_per_atom": 21}, "structure": {"cell": {"a": 9.946, "b": 11.532, "c": 5.955}, "sites": [["Cs", "4c", 0, 0.1721, 0.25], ["Li", "8e", 0.3482, 0, 0], ["Br", "8g", 0.2118, 0.8797, 0.25], ["Cl", "4c", 0, 0.5944, 0.25]], "relaxed_in": "r²SCAN+rVV10", "before_relaxation": {"source": "a calculated one from the Alexandria database", "space_group": "Cmcm", "cell": {"a": 10.121, "b": 12.626, "c": 6.027}, "sites": [["Cs", "4c", 0, 0.1804, 0.25], ["Li", "8e", 0.3489, 0, 0], ["Br", "8g", 0.2171, 0.8849, 0.25], ["Cl", "4c", 0, 0.5873, 0.25]]}}, "notes_on_the_results": {"notes": ["Through its 2 Br and 2 Cl, Li shares edges with 3 Li, and corners with 2 Li (Li–Cl–Li 126°). That count leaves out Cs.", "No moments survive from a start with parallel spins.", "The band gap is indirect, from the zone-boundary point k = (0, 0, 0.5) to Γ. The least direct gap lies at Γ. Here k is in the reciprocal axes of the conventional cell."], "on_the_method": {"known_error": "On compounds with a large volume per atom in our tests, it missed measured formation enthalpies by 0.06 eV per atom and volumes by 1.7% on average. Its competing phases and elements may have used any of our builds. Put on one zero, their energies agreed within 0.13 meV per atom in nine of ten, but about one magnetic run in fifty ended in another state."}}, "run_times": {"relaxation_and_ground_state": ["The learned potential PET-MAD, first guess at the structure, which DFT may not use (12 atoms): 11 s on 4 vCPUs (AMD EPYC).", "r²SCAN+rVV10 single point, 2 runs (12 atoms): 8 s (120 k-points) and 10 s (32 k-points, spin-polarised) on 4 vCPUs (Intel Xeon).", "r²SCAN+rVV10 relaxation (12 atoms, 32 k-points, 5 steps): 4 s on 16 vCPUs (AMD EPYC).", "r²SCAN+rVV10 single point with band energies (12 atoms, 32 k-points, bands at 55 k-points): 9 s on 16 vCPUs (Intel Xeon).", "r²SCAN+rVV10 single point with band energies, 2 runs (12 atoms, 32 k-points): 6 s (bands at 19 k-points) and 8 s (bands at 10 k-points) on 4 vCPUs (AMD EPYC).", "Together these used 6.3 vCPU-minutes."]}}